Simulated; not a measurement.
{"formula": "LaMoO4", "space_group": "C2/c", "property": "quasiparticle band gap", "method": {"name": "G₀W₀ from HSE06, without phonons or spin–orbit coupling, but for the values that name the coupling", "program": "VASP 6.6.1", "known_error": "We have no test on such magnets, and in our tests on 15 magnetic insulators of 3d metals, G₀W₀ from HSE06 was within 0.45 eV of the measured gap, mostly an optical one, in five of divalent manganese, and 0.8 to 1.8 eV too wide in the others, but in one more, which r²SCAN leaves nearly without a gap, it was 1.1 eV too narrow."}, "notes": ["The d orbitals of Mo are filled as in the ground state, but neither HSE06 nor G₀W₀ has a U.", "Whether the gap is direct is judged in the zone of the magnetic cell, which is twice as large as the crystal's primitive cell and folds its bands.", "VASP gives the quasiparticle levels, in the ground state's magnetic order, and our own scripts extrapolate them in k-points and basis and interpolate them between k-points.", "The remaining notes are on the crystal's structure and ground state.", "The gap in r²SCAN+U may be too narrow, but a U on Mo or W can also open a gap in a crystal that is really a metal.", "r²SCAN+U can choose the wrong magnetic order, or give one to a crystal that really has none.", "A U can give moments to a compound with one d electron that really has none, as it does the metal SrVO₃, and VO₂, whose ions really pair."], "caution": "Some of these results are doubtful; see the notes after them.", "values": {"band_gap_eV": 1.88, "gap_type": "indirect, but nearly direct", "least_direct_gap_eV": 1.89, "numerical_error_eV": 0.17, "band_gap_with_spin_orbit_eV": 1.87, "band_gap_in_HSE06_eV": 1.44, "quasiparticle_weight_at_valence_top": 0.79, "quasiparticle_weight_at_conduction_bottom": 0.8}, "structure": {"cell": {"a": 7.211, "b": 11.551, "c": 5.152, "beta": 129.69}, "sites": [["La", "4e", 0, 0.1333, 0.25], ["Mo", "4e", 0, 0.5966, 0.25], ["O", "8f", 0.1381, 0.2986, 0.6446], ["O", "8f", 0.2298, 0.4655, 0.187]], "relaxed_in": "r²SCAN+U (U = 2.7 eV on Mo)", "starting_structure": "a calculated one from the Alexandria database"}, "ground_state": {"method": "r²SCAN+U", "program": "our DFT code", "energy_above_hull_meV_per_atom": 10, "band_gap_eV": 1.12, "magnetic_order": "antiferromagnetic"}, "notes_on_the_results": {"notes": ["Other k-points, in another valley or along a flat band, lie so near an edge in energy that whether the gap is direct is too close to tell.", "By their charge within the atoms' spheres, the states at the top are 53% Mo d and 26% O p, and those at the bottom 57% Mo d. In these runs HSE06's own gap is 1.44 eV. The electrons' permittivity ε∞, in the RPA on HSE06's orbitals, is 4.0 on the finest mesh. The quasiparticles' weights Z are 0.79 at the top and 0.80 at the bottom.", "Convergence: meshes of 4 and 8 k-points, with the screening and the empty bands cut off at 100 eV, put the two edge states 1.78 eV apart. Extrapolating the mesh changes that by −0.01 eV, and extrapolating the basis by +0.12 eV. These steps are numerical, and only their sum is G₀W₀'s gap. The basis's effect was found by G₀W₀ from r²SCAN+U on a coarse mesh, in the chemical cell with parallel spins, with cutoffs of up to 340 eV, and carried to these states by a fit on their orbitals. The gap's numerical error is about ±0.17 eV, mostly from the basis.", "With spin–orbit coupling and the spins along c, the gap is 1.87 eV. The shifts are those of like states in self-consistent r²SCAN+U, at the edges' k-points and others near them in energy. That run has a U of 4 eV, starts from the collinear filling of the d orbitals, and tries no other.", "HSE06 can hold up moments and open a false gap in a compound of a 4d or 5d metal that is really a metal, as many ruthenates and molybdates are.", "The remaining notes are on the crystal's structure and ground state.", "Learned potentials relaxed some other structures of this formula and put them higher, and DFT didn't calculate them, so one may still be lower.", "A U works against bonds between atoms of Mo or W, and favours moments in their place: in our tests with r²SCAN, it removed the pairs of MoO₂'s measured structure, and took the real La₂Mo₂O₇ from 9 to 67 meV per atom above the hull. Here such atoms have moments and lie near enough to bond, so those moments, the structure and any gap may be false, and the crystal may seem more stable than it is."]}, "run_times": {"this_property": ["Our DFT code, r²SCAN+U single point with band energies (24 atoms, 120 k-points, bands at 1 k-point, spin-polarised): 23 s on 16 vCPUs (AMD EPYC)."]}}